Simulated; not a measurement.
{"formula": "Sb2S3", "space_group": "Pnma", "property": "point defect", "of": {"defect": "Mg on Sb's site", "site": ["Sb", "4c", 0.0289, 0.25, 0.1732]}, "method": {"name": "r²SCAN+rVV10 supercell at one k-point, searched from several starting structures in PBEsol, corrected for its size, and set against HSE06's band edges, with the energies of the states that are stable or nearly so from a larger supercell of 120 atoms", "program": "VASP 6.6.1, with our DFT code for the band edges and the permittivity, and pydefect 0.10.1 for the correction", "known_error": "Twenty-four acceptors' levels were 0.26 eV from measured ones on average, and mostly too deep; formation energies were 0.5 eV off for Schottky and Frenkel pairs, nearly all in halides, and a like calculation of neutral oxygen vacancies was 0.8 eV off; those tests had no larger supercell, with which 21 acceptors' error fell from 0.22 to 0.16 eV."}, "notes": ["This Mg has no valence electron left to give once the defect's charge is −1, so at +1 the further holes are on the host's atoms, some of which may have formed a new bond. Only the nearest neighbours are listed, so longer bonds may be left out. An element's sites are numbered in the order in which the structure lists them.", "The remaining notes are on the crystal's structure and ground state.", "The gap in r²SCAN+rVV10 is typically 20 to 30% too narrow, by our tests."], "caution": "The crystal's structure or ground state is in some doubt; see the notes after the results.", "structure": {"cell": {"a": 11.479, "b": 3.842, "c": 11.215}, "sites": [["Sb", "4c", 0.0289, 0.25, 0.1732], ["Sb", "4c", 0.3526, 0.25, 0.965], ["S", "4c", 0.0496, 0.25, 0.6223], ["S", "4c", 0.2045, 0.25, 0.3091], ["S", "4c", 0.376, 0.25, 0.5608]], "relaxed_in": "r²SCAN+rVV10", "starting_structure": "a calculated one from the Materials Project"}, "values": {"host_band_gap_eV": 1.82, "stable_charges": [1, -1], "transition_levels": [{"charges": "+1/-1", "above_valence_band_eV": 0.49, "below_conduction_band_eV": 1.34}], "formation_energy_with_fermi_level_at_valence_band_top_eV": {"+1": 0.42, "-1": 1.4}, "formation_energy_with_fermi_level_in_mid_gap_eV": 0.49, "growth_for_these_energies": {"favours_the_defect": "most", "chemical_potentials_from_elements_at_0_K_eV": {"Mg": -3.38, "Sb": -0.78}, "in_equilibrium_with": ["solid MgS₂ (structure by analogy)", "solid MgS from the Materials Project"]}}, "ground_state": {"method": "r²SCAN+rVV10", "program": "our DFT code", "energy_above_hull_meV_per_atom": 0, "magnetic_order": "none"}, "notes_on_the_results": {"notes": ["Charges from +1 to −1 were calculated, in a supercell of 60 atoms whose images lie 11.2 Å apart. There, at one mean-value k-point, away from Γ, VASP relaxed 23 defect structures with PBEsol, and then, with r²SCAN+rVV10, the best at each charge that the defect held. A relaxation stops, often at its first step in the second functional, once it is predicted to gain under 4 meV more in the first or 8 meV in the second, and that gain is counted. One that runs out of steps may have up to 50 meV left. The size correction (after Kumagai and Oba) uses a static permittivity of 11 to 123 by axis. Each of two sites of Sb had its own search through the charges. The numbers here are for the site Sb1, on which the defect costs least in r²SCAN+rVV10, to within 0.05 eV, at a charge of +1.", "Aligned by the mean electrostatic potential, HSE06's valence-band top lies 0.21 eV below r²SCAN+rVV10's, and its conduction-band bottom 0.17 eV above r²SCAN+rVV10's, whose gap is 1.45 eV with the supercell's settings. These values leave out spin–orbit coupling, which narrows the ground state's gap by 0.05 eV. Unless it is said below, a deep level stays put while those edges move, so its depth changes by that edge's shift.", "With r²SCAN+rVV10, VASP also relaxed the states that are stable or nearly so in a larger supercell, of 120 atoms whose images lie 16.0 Å apart, and corrected them likewise. That changed their energies by −0.11 eV at +1 and −0.07 eV at −1. The results include those changes, while the structures and any other state's energy are the first cell's. Counting from the valence-band top, the first cell alone gave (+1/−1) at 0.47 eV.", "The level (+1/−1) takes more than one electron at once (negative U), and there the charge 0 lies 0.48 eV higher by a hydrogen-like estimate.", "At a charge of −1, it has 4 S at 2.48 to 2.75 Å, where Sb had 3 S at 2.54 Å, and lies 0.3 Å off the site. At a charge of +1, it has 4 S at 2.47 to 2.56 Å, where Sb had 3 S at 2.54 Å, and lies 0.8 Å off the site, and one S atom has moved 1.1 Å towards the defect's site.", "The levels on the other site are only for information, and are from r²SCAN+rVV10's energies in the first supercell, counted from HSE06's valence-band top. On Sb2 it costs 0.18 eV less in mid-gap, and has (+1/−1) at 0.29 eV.", "With the Fermi level less than 0.43 eV below the conduction-band bottom its energy is below zero, so it would form until it had pushed the Fermi level back.", "The remaining notes are on the crystal's structure and ground state.", "The crystal's relaxation began in space group Pmn2_1 with 20 atoms in the primitive cell, and ended within 0.03 Å of the higher symmetry of space group Pnma.", "Only estimates put some other structures of this formula higher, so one may still be lower. They rest partly on a stored DFT result in ABINIT's r²SCAN, shifted by a fit to the scale of our DFT code's r²SCAN+rVV10, and partly on a structure that a learned potential relaxed, and DFT didn't."]}, "run_times": {"this_property": ["Our DFT code, r²SCAN single point, 2 runs (20 atoms): 13 s (20 k-points) and 20 s (90 k-points) on 4 vCPUs (AMD EPYC).", "Our DFT code, r²SCAN single point with band energies (20 atoms, 20 k-points, bands at 59 k-points): 11 s on 16 vCPUs (AMD EPYC).", "Our DFT code, r²SCAN single point with band energies, 5 runs (20 atoms): from 13 s (20 k-points, bands at 4 k-points) to 18 s (48 k-points, bands at 4 k-points) on 4 vCPUs (AMD EPYC), summing to 80 s.", "Our DFT code, HSE06 single point with band energies (20 atoms, 32 k-points, bands at 2 k-points): 1.9 min on 32 vCPUs (AMD EPYC).", "Our DFT code, r²SCAN DFPT Γ-point phonons, permittivity and Born charges with their ground state (20 atoms, 32 k-points, 32-point k-mesh for the density and further k-points of its own for the field's response): 2.4 min on 16 vCPUs (AMD EPYC).", "Our DFT code, r²SCAN DFPT Γ-point phonons with their ground state (20 atoms, 126 k-points): 2.1 min on 16 vCPUs (AMD EPYC).", "pydefect, finite-size charge corrections, 30 runs: 2 to 5 s each on 4 vCPUs (AMD EPYC), summing to 78 s.", "Its runs, timed or not, include those on the perfect crystal, and any on an element, but not those behind its hull of competing phases."]}}